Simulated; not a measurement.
{"formula": "K2GeSe3", "space_group": "P-1", "property": "point defect", "of": {"defect": "K vacancy", "site": ["K", "2i", 0.1004, 0.2023, 0.1176]}, "method": {"name": "r²SCAN+rVV10 supercell at one k-point, searched from several starting structures in PBEsol, corrected for its size, and set against HSE06's band edges", "program": "VASP 6.6.1, with our DFT code for the band edges and the permittivity, and pydefect 0.10.1 for the correction", "known_error": "This sort of defect wasn't checked systematically, but donors' levels deeper than 0.1 eV were 0.4 eV from measured ones on average, and anion vacancies' 0.6 eV, and localised holes were up to 0.8 eV too deep; formation energies were 0.5 eV off for Schottky and Frenkel pairs, nearly all in halides, and a like calculation of neutral oxygen vacancies was 0.8 eV off."}, "notes": ["The remaining notes are on the crystal's structure and ground state.", "The gap in r²SCAN+rVV10 is typically 20 to 30% too narrow, by our tests."], "caution": "Some of these results are doubtful; see the notes after them.", "structure": {"cell": {"a": 6.811, "b": 7.371, "c": 8.497, "alpha": 74.47, "beta": 72.64, "gamma": 66.77}, "sites": [["K", "2i", 0.1004, 0.2023, 0.1176], ["K", "2i", 0.3563, 0.5368, 0.3146], ["Ge", "2i", 0.3594, 0.0596, 0.6872], ["Se", "2i", 0.1564, 0.3874, 0.716], ["Se", "2i", 0.2761, 0.9552, 0.4705], ["Se", "2i", 0.3708, 0.8132, 0.921]], "relaxed_in": "r²SCAN+rVV10", "starting_structure": "a calculated one from the Materials Project"}, "values": {"host_band_gap_eV": 2.67, "stable_charges": [0, -1], "further_charges_may_be_stable": true, "transition_levels": [{"charges": "0/-1", "above_valence_band_eV": 0.88, "below_conduction_band_eV": 1.78, "kind": "hole localised at the defect"}], "formation_energy_with_fermi_level_at_valence_band_top_eV": {"0": 1.21, "-1": 2.09}, "formation_energy_with_fermi_level_in_mid_gap_eV": 0.76, "growth_for_these_energies": {"favours_the_defect": "most", "chemical_potentials_from_elements_at_0_K_eV": {"K": -2.39}, "in_equilibrium_with": ["solid K₄Ge₃Se₈ (structure by analogy)", "solid K₂GeSe₄ from the Materials Project"]}, "opposite_growth": {"chemical_potentials_from_elements_at_0_K_eV": {"K": -2.12}, "in_equilibrium_with": ["solid K₃GeSe₃ from the Materials Project"], "adds_to_formation_energy_eV": 0.26}, "unpaired_electrons": {"0": 1, "-1": 0}, "capture_of_a_carrier": {"charge_before": 0, "captures": "electron", "zero_phonon_line_eV": 1.78, "relaxation_energy_eV": 0.95, "mean_phonon_energy_meV": 18, "huang_rhys_factor": 53.7, "classical_barrier_to_nonradiative_capture_eV": 0.18, "emission_peak_if_radiative_eV": 0.83, "emission_width_at_300_K_eV": 0.53}}, "ground_state": {"method": "r²SCAN+rVV10", "program": "our DFT code", "energy_above_hull_meV_per_atom": 0, "magnetic_order": "none"}, "notes_on_the_results": {"notes": ["Charges from +1 to −1 were calculated, in a supercell of 48 atoms whose images lie 11.6 Å apart. There, at one mean-value k-point, away from Γ, VASP relaxed six defect structures with PBEsol, and then, with r²SCAN+rVV10, the best at each charge that the defect held. A relaxation stops, often at its first step in the second functional, once it is predicted to gain under 4 meV more in the first or 8 meV in the second, and that gain is counted. One that runs out of steps may have up to 50 meV left. The size correction (after Kumagai and Oba) uses a static permittivity of 6.7 to 8.1 by axis. Of two sites it is on the one that is lowest at a charge of −1, by 0.02 eV in PBEsol. Its other charges were started only there, and on another site its levels may differ.", "Aligned by the mean electrostatic potential, HSE06's valence-band top lies 0.32 eV below r²SCAN+rVV10's, and its conduction-band bottom 0.32 eV above r²SCAN+rVV10's, whose gap is 2.03 eV with the supercell's settings. Unless it is said below, a deep level stays put while those edges move, so its depth changes by that edge's shift.", "At the level (0/−1) the hole is localised on a pair of Se that were 4.41 Å apart. Its energy is taken from the orbital that it empties, in the distorted cell with that orbital filled, since r²SCAN would spread it out, and moves with the valence-band top from r²SCAN to HSE06. It isn't known whether the defect can turn positive, since no starting structure put a second hole into the first one's distortion.", "At a charge of −1, its 7 nearest Se (at first 3.28 to 3.87 Å away) move by up to 0.3 Å outwards and 0.2 Å inwards, and its nearest Ge (at first 3.79 Å away) moves by under 0.05 Å on average. At a charge of 0 the defect has the localised hole. It is shared by two Se, which close from 4.41 to 3.38 Å and hold 47% and 35% of its orbital.", "At a charge of 0 the defect can capture an electron from the conduction-band bottom, which frees 1.78 eV. The atoms then move, by 10.5 amu^½ Å in mass-weighted distance, and give 0.95 eV to phonons, so the emission peaks at 0.83 eV. Of that relaxation, 0.19 eV is the correction for the cell's size, mostly for the ions' polarisation beyond it. The motion and its forces are only those within the cell. By the forces that set off that motion, the phonons' mean energy is 18 meV, and so the Huang–Rhys factor is 54. That makes the band 0.30 eV wide at half its height in the cold, and 0.53 eV at 300 K. The two states' parabolas cross 0.18 eV up, which is the classical barrier to capture without light. Any error in HSE06's gap passes into these energies. Stiff modes rule the phonons' mean energy, so the Huang–Rhys factor is a lower bound. The electron is taken from its band's edge, though by this method it first traps itself in this crystal, by 0.30 eV, which would lower the zero-phonon line by as much. In our tests in GaN, this method's emission peaks were 0.15 to 0.9 eV too low.", "By this method a hole also traps itself in the perfect crystal, by 0.38 eV, so no more than the rest of its depth binds it to the defect.", "With the Fermi level less than 0.57 eV below the conduction-band bottom its energy is below zero, so it would form until it had pushed the Fermi level back.", "HSE06 often makes so wide a gap too narrow, by a few tenths of an eV or, in the widest, by over 2 eV, so levels may lie further from one edge or both than is given, and one just inside the true gap may be missed. The edges' error also passes into the formation energies of charged states, and of those with a shallow or localised carrier."]}, "run_times": {"this_property": ["Our DFT code, r²SCAN single point, 2 runs (12 atoms): 11 s (36 k-points) and 33 s (120 k-points) on 4 vCPUs (Intel Xeon 6975P-C).", "Our DFT code, r²SCAN single point with band energies, 2 runs (12 atoms): 13 s (60 k-points, bands at 4 k-points) and 25 s (36 k-points, bands at 106 k-points) on 4 vCPUs.", "Our DFT code, r²SCAN single point with band energies, 2 runs (12 atoms, 36 k-points): 9 s (bands at 45 k-points) and 24 s (bands at 53 k-points) on 16 vCPUs (AMD EPYC).", "Our DFT code, HSE06 single point with band energies (12 atoms, 36 k-points, bands at 3 k-points): 1.9 min on 32 vCPUs (AMD EPYC).", "Our DFT code, r²SCAN DFPT Γ-point phonons, permittivity and Born charges with their ground state (12 atoms, 48 k-points, further k-points of its own for the field's response): 46 s on 16 vCPUs (AMD EPYC).", "pydefect, finite-size charge corrections, 15 runs: 2 to 4 s each on 4 vCPUs (AMD EPYC), summing to 36 s.", "Its runs, timed or not, include those on the perfect crystal, and any on an element, but not those behind its hull of competing phases."]}}